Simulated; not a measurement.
{"formula": "TiB2", "space_group": "P6/mmm", "property": "the formation energy and the cohesive energy", "method": {"name": "the RPA on formation and cohesion, starting from the crystal as relaxed in r²SCAN", "program": "VASP 6.6.1", "as_run": ["VASP calculated the energy by the RPA, with exact exchange, on r²SCAN's orbitals, for the structure that r²SCAN relaxed, and moved no atom."], "by_quantity": ["formation energy: RPA; from hcp Ti", "cohesive energy: RPA"], "in_general": "Exact exchange plus correlation in the random-phase approximation (RPA), on r²SCAN's orbitals, for the relaxed crystal, its elements and most free atoms, without vibrations. It takes metals and magnets. In our tests it missed 41 measured formation enthalpies by 0.05 eV per atom on average, and r²SCAN by 0.07. Twelve light insulators' cohesive energies were 0.1 to 0.4 eV per atom below the measurements in Goldzak et al. (2022). VASP gives the exchange and correlation energies. In a second check, our DFT code repeats them for the crystal and most elements, but no free atom. Our own scripts combine and extrapolate runs with several cutoffs, k-meshes, boxes and frozen cores.", "caveats": ["The error is judged from the changes with the k-mesh and from tests against a second program. The cohesive energy's error also has an allowance for the free atoms, which is largest, and partly a guess, for an open d shell. Both errors leave out the RPA's own error.", "The RPA's orbitals, r²SCAN's and not PBEsol's, were chosen here partly because they matched measured energies and volumes slightly better, in tests that may have included this crystal."]}, "notes": ["VASP calculated the energy by the RPA, with exact exchange, on r²SCAN's orbitals, for the structure that r²SCAN relaxed, and moved no atom.", "The error is judged from the changes with the k-mesh and from tests against a second program. The cohesive energy's error also has an allowance for the free atoms, which is largest, and partly a guess, for an open d shell. Both errors leave out the RPA's own error. Between two forms of one formula the elements cancel, which usually leaves an error of 0.01 to 0.025 eV per atom. The calculations went as far as 150 k-points for TiB₂."], "values": {"formation_energy_by_the_RPA_in_eV_per_atom": "-1.05 (from hcp Ti)", "cohesive_energy_by_the_RPA_in_eV_per_atom": 6.31}, "structure": {"cell": {"a": 3.025, "c": 3.222}, "sites": [["Ti", "1a", 0, 0, 0], ["B", "2d", "1/3", "2/3", 0.5]], "relaxed_in": "r²SCAN", "starting_structure": "a measured one from the Crystallography Open Database"}, "notes_on_the_results": {"notes": ["Formation energy by the RPA: −1.05 ± 0.03 eV per atom, from hcp Ti (space group P6_3/mmc) and α-rhombohedral B (space group R-3m), whose energies were found beforehand. Solid Ti and B are as r²SCAN+rVV10 relaxed them.", "r²SCAN itself gives a formation energy of −1.115 eV per atom, from ω-Ti (space group P6/mmm, lower in r²SCAN than its usual form). From the RPA's forms of the elements it would give about −1.12.", "Cohesive energy by the RPA: 6.31 ± 0.21 eV per atom, from free atoms, without zero-point motion. For comparison, it gives 4.6 ± 0.6 for hcp Ti and 5.59 for α-rhombohedral B, in eV per atom.", "r²SCAN itself gives a cohesive energy of 6.80 eV per atom. On the same structure as the RPA, exact exchange alone gives 3.3 eV per atom."], "on_the_method": {"uncertainty_of_the_calculation": {"formation energy": "0.03 eV per atom", "cohesive energy": "0.21 eV per atom"}}}, "run_times": {"this_calculation": ["Choice of k-meshes: 1 s on 4 vCPUs (Intel Xeon).", "VASP, r²SCAN ground state (3 atoms, 10,368 k-points): 2.4 min on 16 vCPUs (Intel Xeon).", "VASP, RPA@r²SCAN total energy with its ground state (3 atoms, 3×3×3 k-mesh, 460 eV cutoff, all bands, 307 eV response cutoff): 59 s on 16 vCPUs (AMD EPYC).", "VASP, RPA@r²SCAN total energy at reduced cutoffs with its ground state, 3 runs (3 atoms, 380 eV cutoff, bands to 220 eV, 150 eV response cutoff): from 34 s (3×3×3 k-mesh) to 1.8 min (150 k-points) on 16 vCPUs (AMD EPYC), summing to 3.2 min.", "Together these used 1.8 vCPU-hours."]}}